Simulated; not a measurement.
{"formula": "AgIn2AsSe2", "space_group": "I-4m2", "property": "phonon spectrum", "method": {"name": "harmonic phonons by finite displacements in r²SCAN+rVV10", "program": "The DFT code for the forces and phonopy 4.13 for the interpolation, with our own scripts for the force constants and sums", "known_error": "In our tests on crystals that r²SCAN makes metals without moments, the entropy at 298 K was typically 2% from the measured one and at worst 13% too low (13 crystals), the highest optical frequency at Γ, without any longitudinal shift, typically 4% and at worst 14% (14), and the zone's boundary wasn't tested."}, "notes": ["The force constants are from frozen waves at 10 distinct wavevectors, on a superlattice that is at least 12 Å across. The softest waves were calculated again with more k-points.", "The electrons are smeared by 0.15 eV, which weakens any anomaly that comes from the Fermi surface.", "The sums over the modes are given whether or not the crystal survives to each temperature, and leave out anharmonicity, thermal expansion and the electrons' part.", "The k-points can move a metal's low modes far: in our tests a denser mesh raised one by half in one metal, and made a large imaginary one real in another.", "An instability that the Fermi surface causes between the calculated wavevectors could be missed, as could a weak one to a uniform strain.", "The Debye temperature is that of a Debye spectrum with the same mean frequency, and can lie far from the usual one, which rests on the sound waves.", "The dispersion's lines are in the reciprocal axes of the conventional cell, and run from Γ up to the wave that doubles the primitive cell. A point with * is interpolated, which is least sure for the lowest branches, and can make a real mode imaginary.", "Wavevectors q are in the reciprocal axes of the conventional cell.", "The remaining notes are on the crystal's structure and ground state.", "r²SCAN+rVV10 puts Cu's and Ag's filled d levels too high, so such a compound's gap is typically 0.6 to 1.1 eV too narrow, and can close."], "caution": "Some of these results are doubtful; see the notes after them.", "structure": {"cell": {"a": 4.247, "c": 18.492}, "sites": [["Ag", "2a", 0, 0, 0], ["In", "4e", 0, 0, 0.3327], ["As", "2c", 0, 0.5, 0.25], ["Se", "4f", 0, 0.5, 0.5841]], "relaxed_in": "r²SCAN+rVV10", "starting_structure": "a calculated one, made by putting other elements into a structure from the Materials Project or the Crystallography Open Database and relaxing it with the learned potential PET-OMat"}, "values": {"has_imaginary_modes": false, "highest_frequency_cm-1": 236, "optical_frequencies_at_gamma_cm-1": [27, 27, 48, 48, 101, 116, 146, 146, 178, 191, 191, 214, 221, 221, 223], "frequencies_at_zone_boundary_cm-1": {"q = (1/2, 1/2, 0)": [19, 41, 55, 55, 57, 64, 116, 130, 154, 164, 173, 180, 184, 193, 194, 220, 221, 221], "q = (0, 0, 1)": [20, 20, 30, 30, 45, 45, 57, 66, 128, 147, 147, 186, 191, 191, 212, 221, 221, 236], "q = (1/2, 0, 1/2)": [22, 32, 39, 41, 48, 59, 99, 117, 134, 147, 167, 180, 190, 194, 205, 218, 219, 226]}, "dispersion_cm-1": {"(ζ, 0, 0)": {"ζ = 0": [0, 0, 0, 28, 28, 48, 48, 101, 116, 146, 146, 178, 191, 191, 214, 221, 221, 223], "ζ = 1/4*": [25, 33, 36, 39, 46, 65, 70, 106, 118, 148, 158, 176, 192, 198, 206, 217, 221, 228], "ζ = 1/2": [22, 35, 39, 41, 45, 59, 99, 117, 134, 147, 167, 180, 190, 194, 205, 218, 219, 226], "ζ = 3/4*": [24, 25, 38, 39, 47, 56, 89, 91, 126, 148, 158, 179, 191, 198, 204, 220, 223, 228], "ζ = 1": [20, 20, 30, 30, 45, 45, 57, 66, 128, 147, 147, 186, 191, 191, 212, 221, 221, 236]}, "(ζ, ζ, 0)": {"ζ = 0": [0, 0, 0, 28, 28, 48, 48, 101, 116, 146, 146, 178, 191, 191, 214, 221, 221, 223], "ζ = 1/8*": [20, 24, 33, 40, 52, 53, 60, 102, 115, 150, 151, 176, 193, 196, 209, 217, 223, 226], "ζ = 1/4": [23, 38, 39, 51, 60, 71, 92, 109, 125, 154, 161, 174, 192, 196, 210, 211, 227, 228], "ζ = 3/8*": [21, 43, 44, 51, 64, 67, 116, 119, 147, 154, 170, 177, 186, 195, 207, 213, 223, 226], "ζ = 1/2": [19, 41, 55, 55, 57, 64, 116, 130, 154, 164, 173, 180, 184, 193, 194, 220, 221, 221]}, "(0, 0, ζ)": {"ζ = 0": [0, 0, 0, 28, 28, 48, 48, 101, 116, 146, 146, 178, 191, 191, 214, 221, 221, 223], "ζ = 1/4*": [8, 8, 16, 28, 28, 47, 47, 97, 119, 146, 146, 180, 191, 191, 213, 221, 221, 227], "ζ = 1/2": [15, 15, 28, 28, 32, 47, 47, 88, 124, 147, 147, 184, 191, 191, 213, 221, 221, 234], "ζ = 3/4*": [19, 19, 30, 30, 46, 46, 46, 76, 127, 147, 147, 186, 191, 191, 212, 221, 221, 237], "ζ = 1": [20, 20, 30, 30, 45, 45, 57, 66, 128, 147, 147, 186, 191, 191, 212, 221, 221, 236]}}, "density_of_states": {"bin_width_cm-1": 20, "percent_of_modes": [1, 12, 16, 6, 3, 7, 5, 8, 9, 12, 10, 12]}, "mean_frequency_cm-1": 130, "mean_frequency_by_element_cm-1": {"Ag": 74, "In": 120, "As": 177, "Se": 145}, "debye_temperature_of_the_mean_frequency_K": 250, "widest_gap_cm-1": 0, "zero_point_energy_meV_per_atom": 24.2, "vibrational_free_energy_meV_per_atom": {"50 K": 22, "100 K": 15, "200 K": -12, "298 K": -51, "600 K": -214, "1000 K": -489}, "vibrational_entropy_J_per_K_mol_atoms": {"50 K": 8.7, "100 K": 18.7, "200 K": 33.2, "298 K": 42.5, "600 K": 59.6, "1000 K": 72.2}, "isochoric_heat_capacity_J_per_K_mol_atoms": {"50 K": 10.8, "100 K": 18.2, "200 K": 22.8, "298 K": 23.9, "600 K": 24.7, "1000 K": 24.8}, "isochoric_specific_heat_at_298_K_J_per_g_K": 0.252, "mean_on_site_force_constant_N_per_m": {"Ag": 50, "In": 131, "As": 160, "Se": 115}, "rms_displacement_along_one_axis_at_298_K_Å": {"Ag": 0.214, "In": 0.123, "As": 0.113, "Se": 0.141}, "rms_displacement_along_one_axis_at_0_K_Å": {"Ag": 0.059, "In": 0.043, "As": 0.044, "Se": 0.048}, "rms_displacement_by_axis_at_298_K_Å": {"Ag": {"c": 0.218, "perpendicular to c": 0.212}, "In": {"c": 0.129, "perpendicular to c": 0.12}, "As": {"c": 0.119, "perpendicular to c": 0.111}, "Se": {"c": 0.125, "perpendicular to c": 0.148}}}, "ground_state": {"method": "r²SCAN+rVV10", "program": "dft", "energy_above_hull_meV_per_atom": 15, "magnetic_order": "none"}, "notes_on_the_results": {"notes": ["The zone's boundary is listed only where a wave doubles the cell. The softest mode there has 72% of its kinetic energy on Ag and 26% on Se. Ag moves furthest.", "The spectrum has no gap wider than 6 cm⁻¹.", "It's calculated as a metal, without LO–TO splitting, so if the real crystal has a gap, the top of each band of modes may be too low."]}, "run_times": {"this_property": ["r²SCAN+rVV10 single point, 2 runs (6 atoms): 15 s (512 k-points) and 38 s (1,152 k-points) on 4 vCPUs (Intel Xeon).", "r²SCAN+rVV10 single point, 80 runs: from 10 s (6 atoms, 512 k-points) to 3.7 min (24 atoms, 128 k-points) on 16 vCPUs, summing to 2.0 h.", "phonopy, phonon spectrum and thermal properties from given force constants (6 atoms): 2 s on 4 vCPUs (Intel Xeon).", "phonopy, phonon density of states from given force constants (6 atoms): 2 s on 4 vCPUs (Intel Xeon).", "phonopy, phonon dispersion from given force constants (6 atoms): 2 s on 4 vCPUs (Intel Xeon).", "Together these used 32 vCPU-hours."]}}